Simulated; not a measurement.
{"formula": "Ba2CoO4", "space_group": "Cmcm", "property": "orbital make-up of the electronic states", "method": {"name": "r²SCAN+U (U = 2.3 eV on Co), with Löwdin's projections of the states", "program": "our DFT code", "known_error": "In our tests on eleven compounds of Cr to Ni, VASP's U, which acts on other orbitals than our DFT code's, gave the d states 1 to 9 points more of the valence edge, in one made the lowest empty state another band's, and moved the d states' centre up by up to 0.4 eV and the anion's p down by up to 0.6 in the five where those were compared, while another choice of orbitals often changes a share by 10 to 60% of itself."}, "notes": ["Our DFT code projects the states on free atoms' orbitals, made orthogonal by Löwdin's method, and our own script averages over energy, so counts and shares are approximate.", "A shell's centre is the mean energy of the middle 80% of its filled states, over all its element's atoms, and its marks are the means around their 10% and 90% points. Its count includes its share of the bonds, so a formally empty shell has one too.", "What a shell has below the lowest energy that is counted, as in the 2s bands of N, O and F, is left out, so its count can be short.", "Energies are from the valence-band top, and states are counted down to −12 eV, or −17 for Ba 5p. A shell may have gaps between its marks, so its centre is a mean and needn't be a level. Weight in a distant band can pull a mark far out, and the centre too.", "The U lowers the filled states of the shell that it acts on and raises the empty ones, so these figures depend on its size.", "The shares of the highest filled and the lowest empty state are means over any states that are degenerate with them. Those within 0.3 eV can differ, since a flatter band nearby can outweigh that state.", "The rest of the states lies in shells that aren't named, such as most elements' outer s, or in no orbital, as between the atoms. Most metals' empty p shells aren't projected on, so their neighbours' counts and shares take in part of that weight.", "The empty d shell of Ba is projected on for the shares, and not for the counts.", "The d shell of Ba is wide enough to take in part of the neighbours' states, so its weight in the filled states can be too high.", "These states are calculated without spin–orbit coupling, which would split Ba 5p.", "The remaining notes are on the crystal's structure and ground state.", "In our tests on oxides, the gap in r²SCAN with a U missed measured ones by 0.5 eV on average, and was about as often too wide as too narrow.", "r²SCAN+U can choose the wrong magnetic order, or give one to a crystal that really has none."], "caution": "The crystal's structure or ground state is in some doubt; see the notes after the results.", "values": {"filled_shells": {"Ba 5p": {"electrons_per_atom": 5.9, "centre_eV": -11.06, "lower_mark_eV": -11.4, "upper_mark_eV": -10.4}, "Co 3d": {"electrons_per_atom": 6.7, "centre_eV": -4.89, "lower_mark_eV": -6.3, "upper_mark_eV": -1.2}, "O 2p": {"electrons_per_atom": 5.2, "centre_eV": -1.86, "lower_mark_eV": -3.9, "upper_mark_eV": -0.4}}, "shares_within_0.3_eV_of_the_valence_band_top_percent": {"O 2p": 77, "Co 3d": 18, "Ba 5d": 2, "the rest": 3}, "shares_within_0.3_eV_of_the_conduction_band_bottom_percent": {"Co 3d": 69, "O 2p": 26, "Ba 5d": 4, "the rest": 2}, "shares_of_the_highest_filled_state_percent": {"O 2p": 77, "Co 3d": 18, "Ba 5d": 1, "the rest": 4}, "shares_of_the_lowest_empty_state_percent": {"Co 3d": 70, "O 2p": 21, "Ba 5d": 7, "the rest": 3}}, "structure": {"cell": {"a": 8.078, "b": 11.848, "c": 5.703}, "sites": [["Ba", "8g", 0.2428, 0.1413, 0.25], ["Co", "4c", 0, 0.8574, 0.25], ["O", "8f", 0, 0.2386, 0.5049], ["O", "8g", 0.1943, 0.9277, 0.25]], "relaxed_in": "r²SCAN+U (U = 2.3 eV on Co)", "starting_structure": "a calculated one from the Alexandria database"}, "ground_state": {"method": "r²SCAN+U", "program": "our DFT code", "energy_above_hull_meV_per_atom": 122, "magnetic_order": "antiferromagnetic"}, "notes_on_the_results": {"notes": ["The highest energy at which Ba 5p holds most of the states is −10.70 eV, and the next band begins 4.30 eV above that.", "The remaining notes are on the crystal's structure and ground state.", "The crystal lies 122 meV per atom above another structure of this formula, one from the Materials Project in space group P2_1/c."]}, "run_times": {"this_property": ["Our DFT code, r²SCAN+U single point with density of states, 2 runs (28 atoms, 48 k-points, 405-point k-mesh for the density of states, spin-polarised): 69 to 82 s each on 16 vCPUs (AMD EPYC).", "Of these, the runs added for the analysis of the shells (methods run: r²SCAN+U) used 18 vCPU-minutes.", "Of these, the runs added for the analysis of the band edges (methods run: r²SCAN+U) used 22 vCPU-minutes.", "A calculation may also rest on runs that weren't added for it."]}}